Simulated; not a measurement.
{"material": "amorphous SiO₂/largely crystalline HfO₂ with an oxide layer of 75% Nb and 25% Te", "family": "dipole layers between amorphous silica and largely crystalline hafnia", "design": {"dopant": "Te", "codopant": "Nb", "share": 75}, "added_cations_1e14_per_cm2": {"Nb": 5.44, "Te": 1.81}, "method": "Learned potentials made this structure. NEP89 quenched the two films, and PET-MAD relaxed them, and then, with every mass set to 25 u, melted the middle of the stack at 5000 K, held it at 3200 K for 4.5 ps, cooled it to 1400 K in 9 ps and then to 100 K, and relaxed it. r²SCAN at 500 eV (PAW, Γ point, dipole correction) then relaxed it for up to 12 steps, towards 0.12 eV/Å. Atoms tagged 0 stayed where the potentials put them, and those tagged 2 moved as one body. The undoped stacks' and crystalline oxides' values were calculated beforehand in the DFT code, with the same PAW files. A threshold shift is the vacuum step of a blank, which is the same stack with a layer of HfO₂, less this stack's.", "check_against_measurements": "This method missed its check: for six elements, differences between mean shifts were 0.32 V off, where 0.25 was allowed and predicting no change gives 0.44. That supports a large change's direction, and not its size. The other quantities are unchecked. No measured shift was compared for Nb. No measured shift was compared for Te.", "limits": "There is no silicon channel, gate metal or fixed charge, and the layer was put at the interface by hand. The potentials have no explicit long-range electrostatics. PET-MAD's energies favour large dipoles more than r²SCAN's do, so it probably exaggerates differences between layers. The slab's free faces can set its gap. The melt's height is fixed by an assumed volume for each oxide, which the added thickness mostly repeats.", "note": "This is one small glass. Its step scatters from glass to glass by 0.6 to 1.2 V, depending on the layer, so only the mean of many is a prediction. A state's shares are as the DFT code divides it among the atoms, and another division would give other shares.", "zero_of_the_shifts": "The blank only adds HfO₂ to HfO₂, which should shift nothing, yet its vacuum step lies 0.26 ± 0.05 V from that of the stack with no layer, for an unknown cause. So the zero of these shifts is unsure by about that much, and those from the blank were mostly more negative than the measured ones.", "threshold_shift_of_all_cells_V": {"mean": -0.487, "standard_error": 0.064, "cells": 126, "mean_from_the_stack_with_no_layer": -0.21}, "r2SCAN": {"vacuum_step_hafnia_less_silica_eV": 0.059, "slab_gap_eV": 0.461, "highest_filled_state_shares": {"O": 0.95, "Si": 0.0, "Hf": 0.05, "Nb": 0.0, "Te": 0.0}, "lowest_empty_state_shares": {"O": 0.53, "Si": 0.01, "Hf": 0.0, "Nb": 0.01, "Te": 0.44}, "threshold_shift_V": -1.652, "largest_force_left_eV_per_angstrom": 0.161, "dopants": {"Nb": {"effective_coordination_number": 4.78, "oxygen_bond_angstrom": 1.925, "share_of_its_oxygens_on_Si": 0.07, "share_of_its_oxygens_on_Hf": 0.68}, "Te": {"effective_coordination_number": 2.83, "oxygen_bond_angstrom": 1.896, "share_of_its_oxygens_on_Si": 0.17, "share_of_its_oxygens_on_Hf": 0.17}}, "Si_O_Si_bridges": 46, "oxygens_on_one_Si": 4, "O_O_bonds": 0}, "structure_from_the_learned_potentials": {"cell_angstrom": [10.5, 10.5, 30.0], "elements": "O O O Si O O Si O O Si Si Si O O Si Si O Si O Si O Si Si Si O O Si O Si O O O Si Si O O Si O O Si O O Si O O O O O O O O O O Si O Si Si O O Si O O O O O O O O Si O O O O O O O Hf Hf Hf Hf Hf Hf O Hf O Hf O O O O Hf O Hf O O O Hf O O Hf O O O O O O Hf Hf O O O O Hf Hf O O O O O O O O O O Hf O O O O O Hf Hf Hf Hf O Hf O Hf O O O O O Hf O O O O O Nb Te O O Nb O Nb O O Te O Nb O O O Nb O O O O Nb O", "tags": "100100001000001110111101111100100010100001000010111100110001100001110101211222212111111212221122221122111111212121212111212221212211222212121221111111111111111111111111111", "positions_angstrom": [[2.106, 1.961, 17.249], [1.394, 6.51, 7.525], [8.62, 4.161, 5.268], [0.392, 5.706, 10.595], [8.257, 10.079, 8.807], [5.277, 7.773, 5.739], [3.845, 8.242, 6.307], [9.301, 0.424, 6.706], [4.918, 8.385, 10.237], [4.896, 7.31, 9.018], [1.675, 0.043, 8.893], [8.517, 4.153, 8.395], [9.757, 8.275, 7.439], [2.667, 0.768, 7.856], [8.434, 9.937, 10.496], [7.044, 2.264, 11.124], [5.726, 2.282, 12.059], [6.628, 7.547, 6.593], [4.289, 5.942, 9.702], [2.557, 0.198, 11.969], [4.057, 2.193, 10.011], [7.215, 7.682, 12.362], [4.367, 3.67, 6.31], [4.506, 8.295, 11.822], [9.913, 9.86, 11.209], [0.365, 4.147, 9.99], [8.199, 5.09, 11.266], [0.177, 8.297, 13.512], [2.022, 5.938, 6.142], [6.277, 7.185, 8.16], [7.802, 8.562, 11.108], [3.202, 4.806, 6.176], [3.911, 0.792, 6.845], [8.727, 9.536, 7.357], [6.546, 2.605, 9.608], [3.847, 7.892, 7.911], [10.357, 9.727, 12.854], [3.892, 2.138, 5.887], [4.679, 3.568, 7.9], [0.535, 7.675, 8.245], [0.061, 2.708, 6.436], [7.987, 3.502, 11.688], [7.195, 4.681, 5.938], [7.486, 8.92, 6.525], [1.434, 8.998, 8.489], [0.747, 5.16, 5.426], [7.792, 7.504, 13.852], [3.81, 9.864, 6.065], [0.045, 6.944, 9.616], [7.769, 0.825, 11.08], [5.834, 8.457, 12.681], [3.215, 1.631, 12.361], [7.202, 4.192, 7.476], [10.064, 4.243, 6.087], [7.089, 6.134, 11.791], [3.512, 5.655, 11.128], [5.148, 2.332, 8.828], [7.341, 6.294, 5.877], [0.371, 0.977, 8.692], [4.216, 2.612, 11.574], [2.201, 0.151, 10.391], [2.702, 7.331, 5.553], [9.688, 4.899, 7.538], [8.979, 2.593, 8.512], [5.714, 4.137, 5.46], [1.912, 5.857, 11.062], [3.858, 4.183, 11.705], [8.175, 5.042, 9.667], [9.943, 1.676, 7.56], [3.961, 6.812, 12.148], [5.21, 1.019, 7.841], [3.505, 9.451, 12.271], [10.053, 0.923, 24.732], [0.028, 6.767, 17.269], [1.317, 6.472, 19.963], [1.304, 3.316, 22.717], [3.057, 4.734, 23.198], [1.304, 2.071, 24.304], [8.31, 7.316, 24.308], [6.317, 5.82, 18.587], [6.556, 4.735, 23.197], [9.806, 0.384, 19.505], [9.069, 8.463, 15.917], [7.973, 8.04, 20.58], [7.132, 1.166, 17.59], [1.659, 0.034, 17.215], [3.473, 7.171, 20.916], [8.315, 8.565, 22.725], [8.47, 2.125, 15.413], [1.306, 5.844, 22.917], [10.057, 9.98, 23.21], [1.308, 8.566, 22.724], [1.517, 3.32, 20.671], [3.421, 9.832, 16.687], [10.06, 8.612, 24.687], [3.055, 8.614, 24.68], [8.305, 2.069, 24.302], [3.054, 3.366, 24.673], [3.037, 2.132, 20.612], [3.175, 6.001, 19.354], [10.054, 3.365, 24.678], [4.805, 0.596, 22.914], [10.297, 9.962, 21.157], [5.276, 9.654, 18.786], [6.525, 9.652, 21.088], [2.924, 8.039, 18.653], [4.637, 8.726, 20.545], [10.158, 5.932, 19.02], [4.807, 5.848, 22.909], [8.067, 4.62, 15.937], [6.553, 3.365, 24.668], [2.975, 9.745, 21.078], [3.054, 9.982, 23.207], [8.275, 3.662, 20.264], [3.06, 6.171, 24.726], [5.603, 3.089, 15.952], [8.308, 0.592, 22.918], [8.313, 1.664, 20.054], [0.94, 9.715, 18.881], [3.038, 4.636, 21.101], [3.055, 0.926, 24.729], [7.033, 3.874, 18.425], [1.303, 0.594, 22.919], [4.803, 3.322, 22.714], [6.555, 9.983, 23.206], [6.554, 4.3, 21.099], [6.557, 6.172, 24.725], [0.5, 2.025, 19.543], [8.311, 3.316, 22.716], [8.308, 5.845, 22.914], [9.063, 0.134, 15.695], [4.688, 3.245, 20.641], [4.804, 2.071, 24.298], [4.808, 7.318, 24.304], [10.056, 6.17, 24.73], [10.057, 4.731, 23.202], [4.508, 6.459, 17.698], [1.307, 7.317, 24.309], [10.067, 4.418, 21.002], [6.558, 8.614, 24.678], [0.66, 3.414, 12.82], [4.806, 8.57, 22.722], [6.553, 0.925, 24.727], [1.401, 8.467, 20.493], [9.277, 0.045, 13.726], [0.569, 9.796, 15.776], [10.208, 5.914, 14.703], [7.1, 7.015, 17.132], [9.675, 5.645, 11.696], [6.617, 0.338, 19.191], [0.375, 2.615, 11.222], [5.673, 1.643, 20.052], [8.219, 9.541, 19.173], [0.186, 7.555, 15.485], [0.27, 3.596, 15.925], [7.137, 2.941, 16.694], [9.877, 7.664, 20.253], [1.208, 0.164, 12.815], [9.398, 4.118, 14.713], [2.164, 7.451, 15.789], [0.586, 2.97, 17.7], [7.125, 9.889, 15.701], [8.175, 5.995, 19.62], [5.134, 7.922, 15.523], [3.654, 7.987, 16.76], [9.543, 3.968, 18.472], [6.106, 7.254, 20.053], [1.616, 4.321, 18.731], [10.082, 1.074, 17.4], [7.042, 8.063, 15.587], [4.687, 4.61, 19.2]]}, "structure_after_r2SCAN": {"cell_angstrom": [10.5, 10.5, 30.0], "elements": "O O O Si O O Si O O Si Si Si O O Si Si O Si O Si O Si Si Si O O Si O Si O O O Si Si O O Si O O Si O O Si O O O O O O O O O O Si O Si Si O O Si O O O O O O O O Si O O O O O O O Hf Hf Hf Hf Hf Hf O Hf O Hf O O O O Hf O Hf O O O Hf O O Hf O O O O O O Hf Hf O O O O Hf Hf O O O O O O O O O O Hf O O O O O Hf Hf Hf Hf O Hf O Hf O O O O O Hf O O O O O Nb Te O O Nb O Nb O O Te O Nb O O O Nb O O O O Nb O", "tags": "100100001000001110111101111100100010100001000010111100110001100001110101211222212111111212221122221122111111212121212111212221212211222212121221111111111111111111111111111", "positions_angstrom": [[2.531, 2.297, 17.124], [1.394, 6.51, 7.525], [8.62, 4.161, 5.268], [0.425, 5.717, 10.592], [8.257, 10.079, 8.807], [5.277, 7.773, 5.739], [3.845, 8.242, 6.307], [9.301, 0.424, 6.706], [4.896, 8.41, 10.212], [4.896, 7.31, 9.018], [1.675, 0.043, 8.893], [8.517, 4.153, 8.395], [9.757, 8.275, 7.439], [2.667, 0.768, 7.856], [8.43, 9.982, 10.464], [7.07, 2.296, 11.103], [5.786, 2.399, 12.064], [6.628, 7.547, 6.593], [4.306, 5.947, 9.706], [2.632, 0.259, 11.94], [4.082, 2.226, 10.027], [7.304, 7.739, 12.314], [4.367, 3.67, 6.31], [4.542, 8.331, 11.814], [9.928, 10.03, 11.107], [0.396, 4.147, 10.0], [8.224, 5.116, 11.252], [0.354, 8.526, 13.256], [2.022, 5.938, 6.142], [6.277, 7.185, 8.16], [7.88, 8.566, 11.023], [3.202, 4.806, 6.176], [3.911, 0.792, 6.845], [8.727, 9.536, 7.357], [6.556, 2.628, 9.587], [3.847, 7.892, 7.911], [10.397, 9.946, 12.73], [3.892, 2.138, 5.887], [4.679, 3.568, 7.9], [0.535, 7.675, 8.245], [0.061, 2.708, 6.436], [8.072, 3.506, 11.631], [7.195, 4.681, 5.938], [7.486, 8.92, 6.525], [1.434, 8.998, 8.489], [0.747, 5.16, 5.426], [8.028, 7.716, 13.724], [3.81, 9.864, 6.065], [0.051, 6.943, 9.607], [7.706, 0.825, 11.06], [5.911, 8.506, 12.59], [3.329, 1.652, 12.371], [7.202, 4.192, 7.476], [10.064, 4.243, 6.087], [7.138, 6.163, 11.805], [3.534, 5.695, 11.141], [5.148, 2.332, 8.828], [7.341, 6.294, 5.877], [0.371, 0.977, 8.692], [4.27, 2.674, 11.584], [2.271, 0.182, 10.359], [2.702, 7.331, 5.553], [9.688, 4.899, 7.538], [8.979, 2.593, 8.512], [5.714, 4.137, 5.46], [1.938, 5.902, 11.047], [3.861, 4.224, 11.709], [8.177, 5.065, 9.65], [9.943, 1.676, 7.56], [3.997, 6.852, 12.15], [5.21, 1.019, 7.841], [3.522, 9.48, 12.277], [10.494, 1.486, 24.525], [0.443, 7.009, 16.921], [1.684, 6.918, 19.924], [1.745, 3.88, 22.509], [3.498, 5.297, 22.991], [1.745, 2.634, 24.097], [8.751, 7.879, 24.1], [6.72, 6.37, 18.616], [6.997, 5.298, 22.99], [10.268, 0.903, 19.304], [9.463, 8.755, 15.651], [8.555, 8.698, 20.373], [7.617, 1.7, 17.323], [2.098, 0.365, 16.991], [3.87, 7.891, 20.294], [8.756, 9.128, 22.518], [8.964, 2.564, 15.229], [1.747, 6.407, 22.71], [10.498, 10.543, 23.003], [1.749, 9.129, 22.517], [1.961, 3.89, 20.48], [3.834, 10.158, 16.307], [10.501, 9.175, 24.48], [3.496, 9.177, 24.473], [8.746, 2.632, 24.095], [3.495, 3.93, 24.466], [3.484, 2.709, 20.412], [3.47, 6.47, 18.98], [10.496, 3.928, 24.471], [5.246, 1.159, 22.706], [10.562, 10.352, 20.951], [5.631, 10.306, 18.653], [7.065, 10.325, 20.869], [2.754, 8.204, 17.867], [5.176, 9.363, 20.411], [10.602, 6.408, 18.805], [5.248, 6.411, 22.702], [8.548, 5.072, 15.629], [6.994, 3.928, 24.461], [3.434, 10.276, 20.893], [3.495, 10.545, 22.999], [8.712, 4.201, 20.077], [3.501, 6.734, 24.519], [6.047, 3.657, 15.8], [8.749, 1.155, 22.711], [8.777, 2.191, 19.82], [1.546, 10.358, 18.818], [3.476, 5.236, 20.88], [3.496, 1.489, 24.522], [7.463, 4.446, 18.232], [1.744, 1.157, 22.712], [5.244, 3.885, 22.507], [6.996, 10.546, 22.999], [6.965, 4.922, 20.845], [6.998, 6.735, 24.518], [0.935, 2.552, 19.398], [8.752, 3.88, 22.509], [8.749, 6.408, 22.707], [9.383, 0.446, 15.63], [5.109, 3.826, 20.438], [5.245, 2.635, 24.091], [5.25, 7.881, 24.097], [10.497, 6.733, 24.523], [10.498, 5.294, 22.995], [4.983, 7.184, 17.659], [1.748, 7.88, 24.101], [10.51, 4.929, 20.782], [6.999, 9.177, 24.471], [0.784, 3.478, 12.755], [5.248, 9.133, 22.515], [6.994, 1.488, 24.519], [1.844, 8.956, 20.313], [9.372, 0.289, 13.632], [0.89, 10.144, 15.617], [10.705, 6.125, 14.352], [7.572, 7.35, 17.071], [9.706, 5.641, 11.678], [7.063, 0.939, 18.966], [0.394, 2.618, 11.216], [6.185, 2.31, 19.793], [8.643, 10.143, 18.874], [0.586, 7.79, 15.198], [0.786, 3.909, 15.699], [7.577, 3.514, 16.538], [10.342, 8.312, 19.612], [1.223, 0.424, 12.671], [9.888, 4.367, 14.53], [2.543, 7.778, 15.203], [1.028, 3.364, 17.522], [7.474, 10.173, 15.755], [8.678, 6.451, 19.51], [5.576, 8.102, 15.279], [3.95, 8.32, 16.363], [9.979, 4.385, 18.223], [6.688, 7.911, 19.986], [2.036, 4.826, 18.482], [10.515, 1.479, 17.239], [7.443, 8.347, 15.52], [5.052, 5.153, 18.941]]}, "run_times": ["melt and quench of 2 cells with the learned potential PET-MAD, 64 runs (171 atoms): 3,088 to 7,959 s each on 4 vCPUs (AMD EPYC, Intel Xeon).", "r²SCAN relaxation, 128 runs (171 atoms): 127 to 1,144 s each on 16 vCPUs (AMD EPYC, Intel Xeon).", "HSE06 single point, 4 runs (171 atoms): 452 to 833 s each on 16 vCPUs (AMD EPYC, Intel Xeon)."]}